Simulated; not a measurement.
{"formula": "BaY2PdO5", "space_group": "P4/mbm", "property": "shifts of the vibrations at Γ with pressure", "method": {"name": "harmonic modes at Γ, from force constants by perturbation theory in r²SCAN, in cells with 2% less and more volume, with the shape and atoms relaxed", "program": "The DFT code, with our own scripts for the modes and their slopes", "known_error": "In our tests on 14 insulators without moments, half of 62 measured slopes, all under 10 cm⁻¹ per GPa, were met within 0.4, and nine in ten within 1.1."}, "notes": ["A Grüneisen parameter is −d ln ν/d ln V, and a slope is that times the frequency over the bulk modulus, both at zero pressure and 0 K.", "In our tests, two codes' Grüneisen parameters differed by up to 0.15 for lines above 170 cm⁻¹, and mostly by up to 0.4 for those from 90 to 150, and none under 90 was compared. For a line near 90 cm⁻¹ that pressure softens fast, they were −5.9 and −4.4.", "Polar modes are taken at their transverse frequencies.", "The remaining notes are on the crystal's structure and ground state.", "In our tests on compounds of Rh, Ir, Pd, Pt or Au with oxygen or a halogen, the gap in r²SCAN was typically 30 to 50% narrower than HSE06's, which may itself be too wide."], "values": {"highest_mode_slope_cm-1_per_GPa": 5.9, "highest_mode_gruneisen_parameter": 1.21, "least_gruneisen_parameter_of_modes_from_50_cm-1": 0.72, "modes": [{"frequency_cm-1": 88, "symmetry": "A1u", "allowed_in": "neither Raman nor infrared", "gruneisen_parameter": 3.1, "slope_cm-1_per_GPa": 1.9, "kinetic_energy_and_motion": "Ba 100%"}, {"frequency_cm-1": 93, "symmetry": "B1g", "allowed_in": "Raman", "gruneisen_parameter": 4.5, "slope_cm-1_per_GPa": 2.9, "kinetic_energy_and_motion": "Y 100%"}, {"frequency_cm-1": 94, "symmetry": "Eu", "allowed_in": "infrared", "gruneisen_parameter": 1.8, "slope_cm-1_per_GPa": 1.1, "kinetic_energy_and_motion": "Ba 81%, Pd 15%"}, {"frequency_cm-1": 94, "symmetry": "A2u", "allowed_in": "infrared", "gruneisen_parameter": 3.9, "slope_cm-1_per_GPa": 2.5, "kinetic_energy_and_motion": "Ba 68%, Pd 17%"}, {"frequency_cm-1": 109, "symmetry": "Eu", "allowed_in": "infrared", "gruneisen_parameter": 2.4, "slope_cm-1_per_GPa": 1.8, "kinetic_energy_and_motion": "Ba 68%, Y 27%"}, {"frequency_cm-1": 129, "symmetry": "Eg", "allowed_in": "Raman", "gruneisen_parameter": 5.7, "slope_cm-1_per_GPa": 5.0, "kinetic_energy_and_motion": "O 68%, Y 32%"}, {"frequency_cm-1": 137, "symmetry": "A1u", "allowed_in": "neither Raman nor infrared", "gruneisen_parameter": 3.0, "slope_cm-1_per_GPa": 2.8, "kinetic_energy_and_motion": "O 100%"}, {"frequency_cm-1": 139, "symmetry": "Eu", "allowed_in": "infrared", "gruneisen_parameter": 3.0, "slope_cm-1_per_GPa": 2.8, "kinetic_energy_and_motion": "Pd 55%, Ba 19%"}, {"frequency_cm-1": 146, "symmetry": "B1u", "allowed_in": "neither Raman nor infrared", "gruneisen_parameter": 2.3, "slope_cm-1_per_GPa": 2.3, "kinetic_energy_and_motion": "Y 83%"}, {"frequency_cm-1": 167, "symmetry": "Eu", "allowed_in": "infrared", "gruneisen_parameter": 3.1, "slope_cm-1_per_GPa": 3.5, "kinetic_energy_and_motion": "Y 46%, Pd 38%"}, {"frequency_cm-1": 171, "symmetry": "B1u", "allowed_in": "neither Raman nor infrared", "gruneisen_parameter": 1.64, "slope_cm-1_per_GPa": 1.9, "kinetic_energy_and_motion": "Pd 60%, O 23%, Y 17%"}, {"frequency_cm-1": 175, "symmetry": "Eg", "allowed_in": "Raman", "gruneisen_parameter": 1.94, "slope_cm-1_per_GPa": 2.3, "kinetic_energy_and_motion": "Y 66%, O 34%"}, {"frequency_cm-1": 193, "symmetry": "A2g", "allowed_in": "neither Raman nor infrared", "gruneisen_parameter": 3.25, "slope_cm-1_per_GPa": 4.3, "kinetic_energy_and_motion": "Y 69%, O 31%"}, {"frequency_cm-1": 201, "symmetry": "A1g", "allowed_in": "Raman", "gruneisen_parameter": 2.44, "slope_cm-1_per_GPa": 3.4, "kinetic_energy_and_motion": "Y 99%"}, {"frequency_cm-1": 211, "symmetry": "Eu", "allowed_in": "infrared", "gruneisen_parameter": 1.95, "slope_cm-1_per_GPa": 2.8, "kinetic_energy_and_motion": "O 38%, Y 36%, Pd 24%"}, {"frequency_cm-1": 226, "symmetry": "A2u", "allowed_in": "infrared", "gruneisen_parameter": 1.9, "slope_cm-1_per_GPa": 2.9, "kinetic_energy_and_motion": "O 41%, Y 31%, Pd 26%"}, {"frequency_cm-1": 232, "symmetry": "Eu", "allowed_in": "infrared", "gruneisen_parameter": 2.2, "slope_cm-1_per_GPa": 3.5, "kinetic_energy_and_motion": "O 51%, Y 33%"}, {"frequency_cm-1": 233, "symmetry": "B1g", "allowed_in": "Raman", "gruneisen_parameter": 2.22, "slope_cm-1_per_GPa": 3.5, "kinetic_energy_and_motion": "O 100%"}, {"frequency_cm-1": 243, "symmetry": "B2u", "allowed_in": "neither Raman nor infrared", "gruneisen_parameter": 1.99, "slope_cm-1_per_GPa": 3.3, "kinetic_energy_and_motion": "O 100%"}, {"frequency_cm-1": 261, "symmetry": "Eg", "allowed_in": "Raman", "gruneisen_parameter": 1.48, "slope_cm-1_per_GPa": 2.6, "kinetic_energy_and_motion": "O 98%"}, {"frequency_cm-1": 296, "symmetry": "B2g", "allowed_in": "Raman", "gruneisen_parameter": 1.52, "slope_cm-1_per_GPa": 3.1, "kinetic_energy_and_motion": "Y 93%"}, {"frequency_cm-1": 308, "symmetry": "A2u", "allowed_in": "infrared", "gruneisen_parameter": 0.77, "slope_cm-1_per_GPa": 1.6, "kinetic_energy_and_motion": "O 66%, Y 30%"}, {"frequency_cm-1": 319, "symmetry": "Eu", "allowed_in": "infrared", "gruneisen_parameter": 1.32, "slope_cm-1_per_GPa": 2.9, "kinetic_energy_and_motion": "O 84%"}, {"frequency_cm-1": 328, "symmetry": "A2g", "allowed_in": "neither Raman nor infrared", "gruneisen_parameter": 0.72, "slope_cm-1_per_GPa": 1.6, "kinetic_energy_and_motion": "O 69%, Y 31%"}, {"frequency_cm-1": 346, "symmetry": "Eu", "allowed_in": "infrared", "gruneisen_parameter": 1.84, "slope_cm-1_per_GPa": 4.3, "kinetic_energy_and_motion": "O 89%"}, {"frequency_cm-1": 367, "symmetry": "A2u", "allowed_in": "infrared", "gruneisen_parameter": 0.86, "slope_cm-1_per_GPa": 2.2, "kinetic_energy_and_motion": "O 76%, Pd 24%"}, {"frequency_cm-1": 370, "symmetry": "B1u", "allowed_in": "neither Raman nor infrared", "gruneisen_parameter": 0.74, "slope_cm-1_per_GPa": 1.9, "kinetic_energy_and_motion": "O 83%, Pd 17%"}, {"frequency_cm-1": 370, "symmetry": "A1u", "allowed_in": "neither Raman nor infrared", "gruneisen_parameter": 1.05, "slope_cm-1_per_GPa": 2.7, "kinetic_energy_and_motion": "O 100%"}, {"frequency_cm-1": 394, "symmetry": "A1g", "allowed_in": "Raman", "gruneisen_parameter": 0.77, "slope_cm-1_per_GPa": 2.1, "kinetic_energy_and_motion": "O 100%"}, {"frequency_cm-1": 405, "symmetry": "B2g", "allowed_in": "Raman", "gruneisen_parameter": 0.76, "slope_cm-1_per_GPa": 2.1, "kinetic_energy_and_motion": "O 95%"}, {"frequency_cm-1": 435, "symmetry": "Eu", "allowed_in": "infrared", "gruneisen_parameter": 1.47, "slope_cm-1_per_GPa": 4.4, "kinetic_energy_and_motion": "O 98%"}, {"frequency_cm-1": 588, "symmetry": "B1u", "allowed_in": "neither Raman nor infrared", "gruneisen_parameter": 1.73, "slope_cm-1_per_GPa": 7.0, "kinetic_energy_and_motion": "O 87%; stretches Pd–O"}, {"frequency_cm-1": 597, "symmetry": "A2u", "allowed_in": "infrared", "gruneisen_parameter": 1.67, "slope_cm-1_per_GPa": 6.8, "kinetic_energy_and_motion": "O 89%; stretches Pd–O"}, {"frequency_cm-1": 613, "symmetry": "Eg", "allowed_in": "Raman", "gruneisen_parameter": 1.59, "slope_cm-1_per_GPa": 6.7, "kinetic_energy_and_motion": "O 99%; stretches Pd–O"}, {"frequency_cm-1": 665, "symmetry": "Eu", "allowed_in": "infrared", "gruneisen_parameter": 1.34, "slope_cm-1_per_GPa": 6.1, "kinetic_energy_and_motion": "O 91%; stretches Pd–O"}, {"frequency_cm-1": 700, "symmetry": "A1g", "allowed_in": "Raman", "gruneisen_parameter": 1.23, "slope_cm-1_per_GPa": 5.9, "kinetic_energy_and_motion": "O 99%; stretches Pd–O"}, {"frequency_cm-1": 712, "symmetry": "B2g", "allowed_in": "Raman", "gruneisen_parameter": 1.21, "slope_cm-1_per_GPa": 5.9, "kinetic_energy_and_motion": "O 98%; stretches Pd–O"}], "bulk_modulus_GPa": 146, "percent_change_of_axes_for_1_percent_of_volume": {"a": 0.36, "c": 0.28}}, "structure": {"cell": {"a": 6.525, "c": 5.86}, "sites": [["Ba", "2a", 0, 0, 0], ["Y", "4h", 0.1736, 0.6736, 0.5], ["Pd", "2d", 0, 0.5, 0], ["O", "2b", 0, 0, 0.5], ["O", "8k", 0.3593, 0.8593, 0.2587]], "relaxed_in": "r²SCAN", "starting_structure": "a measured one from the Crystallography Open Database"}, "ground_state": {"method": "r²SCAN", "program": "dft", "energy_above_hull_meV_per_atom": 5, "magnetic_order": "none"}, "notes_on_the_results": {"notes": ["A separate calculation of its harmonic spectrum, by frozen waves, found no imaginary mode at its own wavevectors."]}, "run_times": {"this_property": ["r²SCAN relaxation in a fixed cell, 5 runs (18 atoms, 144 k-points): from 9 s (1 step) to 13 s (3 steps) on 16 vCPUs (AMD EPYC), summing to 57 s.", "r²SCAN DFPT Γ-point phonons with their ground state, 3 runs (18 atoms, 54 k-points): 26 to 36 s each on 16 vCPUs (AMD EPYC), summing to 91 s.", "Together these used 39 vCPU-minutes."]}}